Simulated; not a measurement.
{"formula": "TiMnSb", "space_group": "Pnma", "property": "magnetic ground state among collinear orders", "method": {"name": "r²SCAN", "program": "dft", "known_error": "On metals of V to Ni other than oxides and halides in our tests, it told rightly whether a magnet has a net moment or is an antiferromagnet in 82 of 96, made strong magnets' net moments 14% too large on average, and gave moments to 13 of 22 that have no magnetic order. Its competing phases and elements may have used any of our builds. Put on one zero, their energies agreed within 0.13 meV per atom in nine of ten, but about one magnetic run in fifty ended in another state."}, "notes": ["The moments are spins alone, and a site's is that within a sphere whose radius is about 0.4 of its atom's shortest bond.", "The values with spin–orbit coupling rest on a further run, with no atom moved and the spins started along c. All the others leave it out.", "Moments that are too large can reverse the polarisation's sign, as they do in iron.", "In our tests r²SCAN made most magnetic metals' net moments too large, a few by over half. A weak moment can be several times too large, and even a large one may not be real.", "r²SCAN's large moments on Mn made several metals' volumes over 5% too large in our tests."], "caution": "Some of these results are doubtful; see the notes after them.", "structure": {"cell": {"a": 6.859, "b": 3.99, "c": 8.043}, "sites": [["Ti", "4c", 0.0577, 0.25, 0.2185], ["Mn", "4c", 0.1217, 0.25, 0.5701], ["Sb", "4c", 0.2192, 0.25, 0.8908]], "relaxed_in": "r²SCAN", "starting_structure": "a guess, made by putting other elements into a known structure and scaling its cell"}, "values": {"magnetic_order": "ferrimagnetic", "kind_of_order_is_decided_in_this_method": true, "net_moment_μB_per_formula_unit": 2.02, "magnetisation_T": 0.43, "site_moments_μB": {"Ti": -1.19, "Mn": 3.46}, "spin_polarisation_at_fermi_level_percent": -57, "with_spin_orbit": {"sizes_of_spin_moments_μB": {"Ti": 1.19, "Mn": 3.46}, "net_spin_moment_μB_per_formula_unit": 2.02}, "without_it_on_the_same_k_points": {"sizes_of_spin_moments_μB": {"Ti": 1.19, "Mn": 3.46}, "net_spin_moment_μB_per_formula_unit": 2.02}, "list_of_orders": [{"order": "parallel spins on Mn with Ti opposed", "energy_meV_per_magnetic_atom": 0}, {"order": "spins opposed in none of the Mn–Mn pairs at 2.84 Å and half at 4.49 Å", "energy_meV_per_magnetic_atom": 128}, {"order": "spins opposed in 1/4 of the Mn–Mn pairs at 2.84 Å and half at 4.49 Å", "energy_meV_per_magnetic_atom": 158}, {"order": "spins opposed in all of the Mn–Mn pairs at 2.84 Å and none at 4.49 Å", "energy_meV_per_magnetic_atom": 177}]}, "ground_state": {"method": "r²SCAN", "program": "dft", "energy_above_hull_meV_per_atom": 17}, "notes_on_the_results": {"notes": ["By their coarse meshes of k-points, the list's energies can be several meV off.", "The polarisation is averaged over about 0.1 eV, and is negative since it favours the minority spin.", "The crystal lies 17 meV per atom above another structure of this formula, one from Alexandria in space group P4/nmm.", "This is the lowest state found from 19 collinear starts. The list's distances and energies, per Mn, are from rougher runs with fewer k-points, on the structure relaxed from parallel spins. With the two compared states relaxed and with the full k-points, the best other state whose large spins aren't parallel (spins opposed in all of the pairs at 2.84 Å and none at 4.49 Å) lies 81 meV per Mn higher. The list leaves out further states, from +190 up.", "The best other state, which lay at +177 meV per Mn in the rougher runs, has relaxed into a structure that differs from the ground state's by a strain of up to 5.1% and shifts of up to 0.12 Å. A start with parallel spins that is relaxed from there reaches no clearly lower form."]}}